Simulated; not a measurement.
{"formula": "HfRhCuSn", "space_group": "F-43m", "property": "plasma frequency and Fermi velocity", "method": {"name": "r²SCAN", "program": "The DFT code and BoltzTraP2 26.3.1", "known_error": "In our tests on 28 metals, its plasma frequencies missed the measured ones by 13% in the median and were mostly too high, most of all in the magnets Fe and FeSn, at 1.7 and 2.6 times the measured."}, "notes": ["BoltzTraP2 interpolated the bands from 256 irreducible k-points. The sums over the Fermi surface are at 300 K, without spin–orbit coupling. The plasma frequency is Drude's, unscreened. All electrons are taken to have one mean free path λ, which isn't calculated. Correlations that make electrons heavier are left out."], "structure": {"cell": {"a": 6.412}, "sites": [["Hf", "4a", 0, 0, 0], ["Rh", "4c", 0.25, 0.25, 0.25], ["Cu", "4d", 0.75, 0.75, 0.75], ["Sn", "4b", 0.5, 0.5, 0.5]], "relaxed_in": "r²SCAN", "starting_structure": "a calculated one from the Open Quantum Materials Database"}, "values": {"plasma_frequency_eV": 1.57, "rms_fermi_velocity_1e5_m_per_s": 2.49, "resistivity_times_mean_free_path_1e-16_ohm_m2": 51.4}, "ground_state": {"method": "r²SCAN", "program": "dft", "energy_above_hull_meV_per_atom": 53, "magnetic_order": "none"}, "notes_on_the_results": {"notes": ["On their own k-mesh, these sums have 0.25 states per eV and atom at the Fermi level."]}, "run_times": {"this_property": ["r²SCAN single point with band energies, 5 runs (4 atoms, 9×9×9 k-mesh): from 8 s (bands at 47 k-points) to 20 s (bands at 320 k-points) on 4 vCPUs (AMD EPYC), summing to 75 s.", "BoltzTraP2, band interpolation and Boltzmann transport, 3 runs (4 atoms, 3 bands): from 5 s (120 irreducible k-points) to 8 s (256 irreducible k-points) on 4 vCPUs (AMD EPYC), summing to 19 s.", "Together these used 6.3 vCPU-minutes."]}}